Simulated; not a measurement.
{"molecule": "Nb(OH)4", "what": "How tetrahydroxoniobium ionises, takes up an electron and breaks into ions, in the gas", "formula": "H4NbO4", "ligands": {"OH": "hydroxo"}, "about": "Each species is calculated as one molecule in vacuum, in its lowest form found. Molecules are chosen to fill series, and some have never been made.", "series": ["The ions of M(OH)4, in the gas", "The ions of NbX4, in the gas", "The ions of Nb(OH)ₙ, in the gas", "Ions by the loss of OH from M(OH)4, in the gas", "Ions by the loss of X from NbX4, in the gas", "Ions by the loss of OH from Nb(OH)ₙ, in the gas"], "method": {"program": "PySCF 2.15.1, with density fitting. Our own code converges most of its orbitals, by direct minimisation, moves the atoms, and does some of its sums in a faster order.", "structures": "Relaxed in ωB97X-D3(BJ) and def2-TZVP (def2-SVP on C and H past 12 atoms), with core potentials beyond Kr, and with diffuse s and p functions for an anion. Differences of its forces gave the harmonic vibrations. Hirshfeld's charges and spins rest on spherical, spin-restricted Hartree–Fock atoms in their ground configurations, with fractional fillings.", "search": "A neutral's shapes, conformers and spins were searched with the learned potential OrbMol-v2, and then with DFT. Each ion was relaxed in its likely spins, first in def2-SVP, from the neutral's structure, from forms that the potential proposed and, with up to 8 atoms, from stretched and bent ones. It's the lowest form that any start reached, even if its bonds changed. Other isomers weren't searched for, and may lie lower.", "energies": "Differences of single points on those structures, with all electrons and scalar relativity (X2C), in x2c-TZVPPall with diffuse s, p and d functions (on H, x2c-TZVPall with a diffuse s). Each electronic state is the lowest found in ωB97X-D3(BJ), and the other methods start from it. Open shells are unrestricted, and so is a singlet where that was found to lower it. The main method is ωB97M-V, whose VV10 term is added after convergence, and B2GP-PLYP is a double hybrid. Each species has the spin that is lowest in ωB97M-V, unless all three other functionals put another lower. PBE0, and r²SCAN more so, tend to spread a hole or an extra electron too widely, which makes such ions too stable. An anion counts only if it holds its electron, in ωB97M-V and at its own structure, since the energy of one that doesn't depends on the basis.", "CCSD(T)": "On BHandHLYP's determinant of the same state, in x2c-QZVPPall with diffuse s to f functions (on H, x2c-TZVPPall with diffuse s and p). The empty orbitals are cut to the natural ones with fillings over about 10⁻⁴, and MP2 adds the rest. The valence is correlated, with the outer core of groups 1 to 12 and the filled d shell of groups 13 and 14. It isn't extrapolated to a complete basis.", "shared_terms": "Every method's value includes the same spin–orbit shift, from two-component X2C with Boettger's screening, in a split-valence basis, with 30% exact and 70% non-collinear Slater exchange, whose spin part is scaled where a transition metal's spin would otherwise change. In tests that scaling itself lowered a state by up to 0.14 eV (2% of an ionisation energy), and which states had it isn't recorded. The shift can also miss much of a degenerate level's lowering, which matters most in small radicals of heavy metals. Adiabatic values and thresholds are for 0 K, with the same unscaled zero-point energies. Vertical ones have none. An affinity is positive where the anion lies below the neutral.", "neutrals_whose_search_was_refined_in_PBE0-D3(BJ)_in_dft": ["Nb(OH)4", "OH"]}, "checks_against_measurements": ["On 24 measured vertical ionisation energies of transition metals' compounds (d⁰ and d¹⁰ halides and oxides, metallocenes and two carbonyls), ωB97M-V is off by a mean of 0.22 eV (2.3%), which passes the limit of 5% that was set beforehand, as do its trends. It had no case like this one, so this counts as unchecked.", "On 23 measured adiabatic ionisation energies of transition metals' compounds (small oxides, carbonyls, Cp compounds and three monofluorides), ωB97M-V is off by a mean of 0.22 eV (2.9%), which passes the limit of 5% that was set beforehand, as do its trends. It had no case like this one, so this counts as unchecked.", "On 36 measured adiabatic electron affinities of transition metals' compounds (mostly oxides and carbonyls, with only two halides), ωB97M-V is off by a mean of 0.20 eV (9.8%), which passes the limit of 12% that was set beforehand, as do its trends. It had no case like this one, so this counts as unchecked.", "On 14 measured vertical detachment energies (two thirds of them of metal halides' closed-shell anions), ωB97M-V is off by a mean of 0.13 eV (2.7%), but that is too few to judge. It gave no value for 1 more. Its mean signed error is -2.0%, and its largest is 0.22 eV. Its differences between related molecules are 17% off, and 5 of the 5 that are clearly not zero have the right sign. The other methods' mean errors are PBE0-D3(BJ) 11.1% on 14, r²SCAN-D4 15.0% on 14, B2GP-PLYP-D3(BJ) 5.4% on 14, CCSD(T) 1.2% on 14.", "On 16 measured thresholds of dissociative ionisation (of halomethanes, three hydrides and three carbonyls), ωB97M-V is off by a mean of 0.25 eV (2.1%), which passes the limit of 3% that was set beforehand, as do its trends. It had no case like this one, so this counts as unchecked.", "Vertical affinities and the other thresholds have no check of their own."], "check_of_the_search": "120 of these molecules, of up to 25 atoms, were drawn at random and calculated again from other starts, with twice the search. Of 63 main-group ones, 59 kept their ionisation energies and adiabatic affinity within 0.05 eV (about 0.5% of an ionisation energy), and in 1 a value changed by over 0.2 eV or only one search found the ion. Of 57 with a transition metal, 54 kept their ionisation energies and adiabatic affinity within 0.05 eV (about 0.5% of an ionisation energy), and in none a value changed by over 0.2 eV or only one search found the ion.", "check_in_a_second_code": "Psi4 1.11 repeated ωB97M-V's single points for 56 small molecules drawn at random, from its own first guess and with no search for the electronic state. Of 99 adiabatic ionisation energies and affinities, 88 agree within 0.02 eV (about 0.2% of an ionisation energy, or 1% of an affinity), and 9 differ by over 0.1 eV. In 8 of those Psi4's total energies are the higher, as they would be if it stopped in a higher state. The median difference is 0.3 meV. ", "doubts": ["Some of these results are doubtful; see the notes after them."], "ionisation": {"vertical_ionisation_energy": {"eV": {"ωB97M-V": 7.03, "PBE0-D3(BJ)": 6.95, "r²SCAN-D4": 6.69, "B2GP-PLYP-D3(BJ)": 6.8, "CCSD(T)": 6.89}, "agreement": "They agree on its sign, and span 0.34 eV (5% of ωB97M-V's).", "of_which_eV": {"spin–orbit": 0.0}}, "adiabatic_ionisation_energy": {"eV": {"ωB97M-V": 5.8, "PBE0-D3(BJ)": 5.76, "r²SCAN-D4": 5.69, "B2GP-PLYP-D3(BJ)": 5.66, "CCSD(T)": 5.75}, "agreement": "They agree on its sign, and span 0.14 eV (2% of ωB97M-V's).", "of_which_eV": {"zero-point": -0.06, "spin–orbit": 0.0}}, "the_ion's_relaxation_from_the_neutral's_structure_in_ωB97M-V_eV": -1.17, "the_orbital_that_is_emptied_in_ωB97M-V": {"percent_on": {"Nb 4d": 69, "O 2p": 14, "Nb 5s": 8, "beyond the free atoms' filled and partly filled shells": 6}, "rms_radius_Å": 1.4, "without_that_electron_it_is_a": "singlet"}}, "attachment": {"adiabatic_electron_affinity": {"eV": {"ωB97M-V": 0.47, "PBE0-D3(BJ)": 0.21, "r²SCAN-D4": 0.26, "B2GP-PLYP-D3(BJ)": 0.43, "CCSD(T)": 0.61}, "agreement": "They agree on its sign, and span 0.40 eV (85% of ωB97M-V's).", "of_which_eV": {"zero-point": 0.03, "spin–orbit": 0.0}}, "anion's_vertical_detachment_energy": {"eV": {"ωB97M-V": 1.32, "PBE0-D3(BJ)": 1.07, "r²SCAN-D4": 0.94, "B2GP-PLYP-D3(BJ)": 1.19, "CCSD(T)": 1.33}, "agreement": "They agree on its sign, and span 0.39 eV (30% of ωB97M-V's).", "of_which_eV": {"spin–orbit": 0.0}}, "the_extra_electron's_orbital_in_the_relaxed_anion_in_ωB97M-V": {"percent_on": {"Nb 4d": 67, "Nb 5s": 29}, "rms_radius_Å": 1.7, "without_that_electron_it_is_a": "doublet"}, "notes": ["At the neutral's structure, Nb(OH)4⁻ isn't bound in these calculations, so no vertical affinity is given."]}, "breaking": {"a_threshold_is": "The least energy that an electron has to bring, for two parts at rest in their lowest forms. An ion can appear later than that, since no barrier or rate of breaking is calculated, and attachment happens only at the molecule's resonances, which aren't calculated either. A negative threshold means that the step gives out energy. To break a bond into neutrals or an ion pair, an electron usually has to excite the molecule first, which can take several eV more than the energy given. Only the breaks that are listed were calculated, and another, such as one within a ligand or the loss of H2 or HX, may need less.", "breaks": [{"parts": [{"species": "Nb(OH)3", "name": "trihydroxoniobium", "spins": {"Nb(OH)3": "singlet", "Nb(OH)3⁺": "doublet", "Nb(OH)3⁻": "doublet"}, "in_ωB97M-V_eV": {"adiabatic ionisation energy": 6.37, "adiabatic electron affinity": 0.28}}, {"species": "OH", "name": "hydroxyl radical", "spins": {"OH": "doublet", "OH⁺": "triplet", "OH⁻": "singlet"}, "in_ωB97M-V_eV": {"adiabatic ionisation energy": 12.98, "adiabatic electron affinity": 1.7}}], "thresholds": [{"bond dissociation energy at 0 K": "Nb(OH)4 → Nb(OH)3 + OH", "eV": {"ωB97M-V": 4.39, "PBE0-D3(BJ)": 4.57, "r²SCAN-D4": 4.73, "B2GP-PLYP-D3(BJ)": 4.47, "CCSD(T)": 4.4}, "agreement": "They agree on its sign, and span 0.34 eV (8% of ωB97M-V's).", "of_which_eV": {"zero-point": -0.17, "spin–orbit": 0.0}}, {"dissociative ionisation": "e⁻ + Nb(OH)4 → Nb(OH)3⁺ + OH + 2 e⁻", "eV": {"ωB97M-V": 10.77, "PBE0-D3(BJ)": 10.7, "r²SCAN-D4": 10.73, "B2GP-PLYP-D3(BJ)": 10.71, "CCSD(T)": 10.76}, "agreement": "They agree on its sign, and span 0.07 eV (1% of ωB97M-V's).", "of_which_eV": {"zero-point": -0.13, "spin–orbit": 0.0}, "dissociation_energy_of_Nb(OH)4⁺_into_these_in_ωB97M-V_eV": 4.97}, {"dissociative ionisation": "e⁻ + Nb(OH)4 → Nb(OH)3 + OH⁺ + 2 e⁻", "eV": {"ωB97M-V": 17.37, "PBE0-D3(BJ)": 17.53, "r²SCAN-D4": 17.73, "B2GP-PLYP-D3(BJ)": 17.4, "CCSD(T)": 17.33}, "agreement": "They agree on its sign, and span 0.40 eV (2% of ωB97M-V's).", "of_which_eV": {"zero-point": -0.21, "spin–orbit": 0.0}, "dissociation_energy_of_Nb(OH)4⁺_into_these_in_ωB97M-V_eV": 11.57}, {"dissociative attachment": "e⁻ + Nb(OH)4 → Nb(OH)3⁻ + OH", "eV": {"ωB97M-V": 4.11, "PBE0-D3(BJ)": 4.09, "r²SCAN-D4": 4.17, "B2GP-PLYP-D3(BJ)": 4.22, "CCSD(T)": 3.98}, "agreement": "They agree on its sign, and span 0.24 eV (6% of ωB97M-V's).", "of_which_eV": {"zero-point": -0.18, "spin–orbit": 0.0}, "dissociation_energy_of_Nb(OH)4⁻_into_these_in_ωB97M-V_eV": 4.58}, {"dissociative attachment": "e⁻ + Nb(OH)4 → Nb(OH)3 + OH⁻", "eV": {"ωB97M-V": 2.69, "PBE0-D3(BJ)": 3.0, "r²SCAN-D4": 3.12, "B2GP-PLYP-D3(BJ)": 2.73, "CCSD(T)": 2.62}, "agreement": "They agree on its sign, and span 0.50 eV (19% of ωB97M-V's).", "of_which_eV": {"zero-point": -0.17, "spin–orbit": 0.0}, "dissociation_energy_of_Nb(OH)4⁻_into_these_in_ωB97M-V_eV": 3.16}, {"ion pair": "e⁻ + Nb(OH)4 → Nb(OH)3⁺ + OH⁻ + e⁻", "eV": {"ωB97M-V": 9.06, "PBE0-D3(BJ)": 9.12, "r²SCAN-D4": 9.12, "B2GP-PLYP-D3(BJ)": 8.97, "CCSD(T)": 8.98}, "agreement": "They agree on its sign, and span 0.15 eV (2% of ωB97M-V's).", "of_which_eV": {"zero-point": -0.13, "spin–orbit": 0.0}}]}], "notes": ["In ωB97M-V the lowest dissociative ionisation here is e⁻ + Nb(OH)4 → Nb(OH)3⁺ + OH + 2 e⁻, at 10.77 eV. It's the lowest in the other methods too.", "In ωB97M-V the lowest dissociative attachment here is e⁻ + Nb(OH)4 → Nb(OH)3 + OH⁻, at 2.69 eV. It's the lowest in the other methods too."]}, "structures": [{"species": "Nb(OH)4", "spin": "doublet", "⟨S²⟩_in_ωB97M-V": 0.75, "in_ωB97X-D3(BJ)": {"parts": [{"part": "Nb", "count": 1, "Hirshfeld_charge_e": 0.88, "Hirshfeld_spin": 0.83}, {"part": "OH", "count": 4, "distances_Å": {"Nb–O": 1.912}, "Hirshfeld_charge_e": -0.22, "Hirshfeld_spin": 0.04}], "angles_degrees": {"O–Nb–O": [99, 102, 130]}, "zero_point_energy_eV": 1.42, "atoms_Å": "Nb 0.000 0.000 0.000; O 0.502 0.500 -1.776; H 1.348 0.448 -2.223; O 0.642 1.482 1.025; H 0.275 2.358 1.150; O 0.641 -1.416 1.115; H 0.932 -2.301 0.892; O -1.790 -0.571 -0.358; H -2.574 -0.539 0.191"}}, {"species": "Nb(OH)4⁺", "spin": "singlet", "starts_relaxed": {"by the learned potential": 38, "by DFT": 2}, "in_ωB97X-D3(BJ)": {"parts": [{"part": "Nb", "count": 1, "Hirshfeld_charge_e": 1.23}, {"part": "OH", "count": 4, "distances_Å": {"Nb–O": 1.814}, "Hirshfeld_charge_e": -0.06}], "angles_degrees": {"O–Nb–O": [109, 110]}, "zero_point_energy_eV": 1.361, "atoms_Å": "Nb 0.000 0.000 0.000; O -1.572 0.662 0.618; H -2.404 1.015 0.942; O -0.149 -0.359 -1.772; H -0.227 -0.553 -2.710; O 0.406 -1.526 0.892; H 0.615 -2.333 1.370; O 1.315 1.222 0.263; H 2.014 1.866 0.400"}}, {"species": "Nb(OH)4⁻", "spin": "singlet", "spins_relaxed": ["singlet", "triplet"], "electronic_energies_of_other_low_spins_over_this_one_eV": {"triplet": {"ωB97M-V": 0.29, "PBE0-D3(BJ)": 0.07, "r²SCAN-D4": 0.13, "B2GP-PLYP-D3(BJ)": 0.3}}, "starts_relaxed": {"by the learned potential": 68, "by DFT": 6}, "in_ωB97X-D3(BJ)": {"parts": [{"part": "Nb", "count": 1, "Hirshfeld_charge_e": 0.33}, {"part": "OH", "count": 1, "distances_Å": {"Nb–O": 1.948}, "Hirshfeld_charge_e": -0.31}, {"part": "OH", "count": 1, "distances_Å": {"Nb–O": 2.018}, "Hirshfeld_charge_e": -0.36}, {"part": "OH", "count": 1, "distances_Å": {"Nb–O": 1.987}, "Hirshfeld_charge_e": -0.34}, {"part": "OH", "count": 1, "distances_Å": {"Nb–O": 1.964}, "Hirshfeld_charge_e": -0.32}], "angles_degrees": {"O–Nb–O": [82, 88, 92, 99, 168]}, "zero_point_energy_eV": 1.386, "atoms_Å": "Nb 0.000 0.000 0.000; O 0.343 1.127 -1.551; H 1.044 1.417 -2.127; O 1.462 0.897 1.063; H 1.782 1.722 0.696; O 0.044 -1.267 1.530; H 0.748 -1.034 2.141; O -1.572 -0.978 -0.655; H -1.995 -1.615 -0.078"}}], "notes_on_the_results": {"doubts": ["The methods disagree on the spin of Nb(OH)3: the triplet is lower in PBE0-D3(BJ) and r²SCAN-D4, by up to 0.15 eV. The relaxed Nb(OH)3 is taken as the singlet in every method.", "In the reference determinant of CCSD(T), Nb(OH)3⁻ is a mixture of spins (⟨S²⟩ is 0.91, against 0.75 for a pure doublet), which makes CCSD(T) and B2GP-PLYP-D3(BJ) less sure."]}, "run_times": ["ωB97X-D3(BJ) relaxations of a neutral species, with its vibrations, and its single points in four functionals and with spin–orbit coupling, and its ions at that structure, its Hartree–Fock orbitals and its dipole in small fields, in PySCF, 3 runs (2 to 9 atoms): 21 to 1,215 s each on 4 vCPUs (AMD EPYC).", "CCSD(T) in a quadruple-zeta basis, in PySCF, 10 runs (7 to 9 atoms): 96 to 1,297 s each on 16 vCPUs (AMD EPYC, Intel Xeon).", "search over the ions' shapes, conformers and spins, with the learned potential OrbMol-v2, 2 runs (7 to 9 atoms): 53 to 106 s each on 4 vCPUs (AMD EPYC).", "ωB97X-D3(BJ) relaxations of a cation, with its vibrations, and its single points in four functionals and with spin–orbit coupling, in PySCF, 3 runs (2 to 9 atoms): 16 to 869 s each on 4 vCPUs (AMD EPYC).", "ωB97X-D3(BJ) relaxations of an anion, with its vibrations, and its single points in four functionals and with spin–orbit coupling, in PySCF, 3 runs (2 to 9 atoms): 16 to 1,695 s each on 4 vCPUs (AMD EPYC).", "search over shapes, conformers and spins, with the learned potential OrbMol-v2 (7 atoms): 49 s on 4 vCPUs (AMD EPYC).", "CCSD(T) in a quadruple-zeta basis, in PySCF, 3 runs (2 atoms): 8 s each on 4 vCPUs (AMD EPYC)."]}